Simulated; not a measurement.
{"series": "N on O's site in different crystals", "what_changes": "the host, in order of its band gap", "about": "These values are gathered from the members' own records, and the series may have further members that aren't given here. A pair of members is compared in the methods that have both. The methods disagree on it if two put it in opposite orders, each by more than any stated margin, and it's otherwise too close to tell if one is within that margin. Signs are counted likewise. A percentage is null where the mean size is within the margin. Agreement between methods doesn't show that they're right.", "quantities": [{"quantity": "the donor level, at which it stops being positive, in eV below the conduction-band bottom", "methods_and_checks": ["Each member is one guest atom in a supercell at one k-point, corrected for the cell's size, and usually by a larger cell in r²SCAN, which in narrow gaps has four. With VASP its structures were searched for in PBEsol and relaxed in r²SCAN, with rVV10 where that is named. The hybrids HSE06 and DD-RSH-CAM, in our DFT code, start mainly from those and from each other's, and r²SCAN's levels are set against HSE06's band edges, so the three aren't independent. Spin–orbit coupling is left out. Where an element has several sites, members may be on different ones. A value that isn't settled is left out, and the members' own records have further doubts. On 104 measured levels r²SCAN was 14% of the gap off on average, which passed our mark. It missed on 3d metals on a site and in Ge. On 105 measured levels HSE06 was 13% of the gap off on average, which passed our mark. It missed on 3d metals on a site, on interstitials and in Ge. On 98 measured levels DD-RSH-CAM was 16% of the gap off on average, which passed our mark. It missed on 3d metals on a site, on interstitials, in Ge, on single acceptors, on interstitial hydrogen and on 3d metals. The tests of the method as it's run here weren't blind: the calculation, and our rules for which values count, were refined after results on those cases had been seen, though nothing was fitted to them. In earlier blind tests against measurement, all three passed our mark on hydrogen and missed it on single donors, and r²SCAN passed it on 3d metals and missed it on single acceptors. A level in the gap is never negative, so the tally of signs says nothing here."], "members": [{"member": "SnO (P4/nmm)", "note": "None was found in each method."}, {"member": "Cu2O (Pn-3m)", "note": "It isn't settled in r²SCAN and DD-RSH-CAM.", "HSE06": 1.86}, {"member": "ZnO (P6_3mc)", "note": "It is (+3/0) in HSE06 and DD-RSH-CAM. It was also given starting structures that our other runs suggested, which other members may have lacked.", "r²SCAN": 1.73, "HSE06": 2.1, "DD-RSH-CAM": 2.37}, {"member": "ZnInGaO4 (R3m)", "note": "It has no larger supercell.", "r²SCAN": 2.52, "HSE06": 2.96, "DD-RSH-CAM": 3.41}, {"member": "PbTiO3 (P4mm)", "note": "It is (+2/−1) in each method.", "r²SCAN": 2.35, "HSE06": 2.3, "DD-RSH-CAM": 2.71}, {"member": "WO3 (P2_1/c)", "note": "It is (+4/−1) in r²SCAN. It is (+5/−1) in HSE06 and DD-RSH-CAM. It rests on a trapped carrier's orbital in r²SCAN.", "r²SCAN": 1.23, "HSE06": 1.23, "DD-RSH-CAM": 1.35}, {"member": "BaTiO3 (P4mm)", "note": "It is (+2/0) in r²SCAN. It is (+2/−1) in HSE06 and DD-RSH-CAM. The host is probably unstable at 0 K.", "r²SCAN": 1.97, "HSE06": 1.77, "DD-RSH-CAM": 2.14}, {"member": "SrTiO3 (Pm-3m)", "note": "It is (+2/−1) in each method. The host is probably unstable at 0 K.", "r²SCAN": 1.8, "HSE06": 1.68, "DD-RSH-CAM": 2.08}, {"member": "TiO2 (I4_1/amd)", "note": "It is (+4/−1) in r²SCAN. It is (+5/−1) in HSE06 and DD-RSH-CAM. It was also given starting structures that our other runs suggested, which other members may have lacked.", "r²SCAN": 1.78, "HSE06": 1.53, "DD-RSH-CAM": 1.97}, {"member": "MgZnO2 (Pmc2_1)", "note": "It is (+3/0) in HSE06 and DD-RSH-CAM.", "r²SCAN": 2.88, "HSE06": 2.91, "DD-RSH-CAM": 3.4}, {"member": "BaTiO3 (R3m)", "note": "It is (+2/−1) in HSE06 and DD-RSH-CAM.", "r²SCAN": 2.41, "HSE06": 2.37, "DD-RSH-CAM": 2.78}, {"member": "SrBi2Ta2O9 (Cmc2_1)", "note": "It is (+3/−1) in r²SCAN. It is (+5/−1) in HSE06. It isn't settled in DD-RSH-CAM.", "r²SCAN": 1.88, "HSE06": 1.75}, {"member": "Pb2ZrTiO6 (R3m)", "note": "It is (+4/−1) in each method.", "r²SCAN": 2.66, "HSE06": 2.59, "DD-RSH-CAM": 2.75}, {"member": "Ga2O3 (C2/m)", "r²SCAN": 2.81, "HSE06": 2.56, "DD-RSH-CAM": 3.15}, {"member": "La2O3 (Ia-3)", "note": "It is (+2/0) in each method.", "r²SCAN": 3.21, "HSE06": 3.07, "DD-RSH-CAM": 3.39}, {"member": "LiNbO3 (R3c)", "note": "It is (+5/−1) in each method.", "r²SCAN": 2.73, "HSE06": 2.65, "DD-RSH-CAM": 2.94}, {"member": "HfZrO4 (Cmmm)", "note": "It is (+5/0) in each method.", "r²SCAN": 3.88, "HSE06": 3.74, "DD-RSH-CAM": 4.15}, {"member": "HfZrO4 (P-1)", "note": "It is (+2/0) in r²SCAN and DD-RSH-CAM.", "r²SCAN": 3.68, "HSE06": 3.51, "DD-RSH-CAM": 3.93}, {"member": "LiTaO3 (R3c)", "note": "It is (+2/−1) in r²SCAN. It is (+4/−1) in HSE06 and DD-RSH-CAM.", "r²SCAN": 3.31, "HSE06": 3.17, "DD-RSH-CAM": 3.45}, {"member": "LaAlO3 (R-3c)", "note": "It is (+3/0) in HSE06 and DD-RSH-CAM. It was also given starting structures that our other runs suggested, which other members may have lacked.", "r²SCAN": 3.91, "HSE06": 4.1, "DD-RSH-CAM": 4.28}, {"member": "ZrO2 (Pca2_1)", "note": "It is (+2/0) in r²SCAN.", "r²SCAN": 3.78, "HSE06": 3.51, "DD-RSH-CAM": 3.83}, {"member": "Sc2O3 (Ia-3)", "note": "It is (+2/0) in r²SCAN and DD-RSH-CAM.", "r²SCAN": 4.06, "HSE06": 3.83, "DD-RSH-CAM": 4.57}, {"member": "Dy2O3 (Ia-3)", "note": "It is (+2/0) in each method.", "r²SCAN": 3.85, "HSE06": 3.74, "DD-RSH-CAM": 4.05}, {"member": "HfZrO4 (P2_1)", "r²SCAN": 4.04, "HSE06": 3.82, "DD-RSH-CAM": 4.17}, {"member": "ZrO2 (P4_2/nmc)", "note": "It is (+1/−1) in each method.", "r²SCAN": 3.39, "HSE06": 3.26, "DD-RSH-CAM": 3.57}, {"member": "Y2O3 (Ia-3)", "note": "It is (+2/0) in each method. It was also given starting structures that our other runs suggested, which other members may have lacked.", "r²SCAN": 4.05, "HSE06": 3.88, "DD-RSH-CAM": 4.25}, {"member": "HfO2 (Pca2_1)", "note": "It is (+2/0) in r²SCAN.", "r²SCAN": 4.51, "HSE06": 4.29, "DD-RSH-CAM": 4.68}, {"member": "Y3Al5O12 (Ia-3d)", "note": "It is (+3/0) in HSE06 and DD-RSH-CAM.", "r²SCAN": 4.59, "HSE06": 4.61, "DD-RSH-CAM": 5.13}, {"member": "ZrSiO4 (I4_1/amd)", "note": "It is (+4/0) in each method.", "r²SCAN": 4.99, "HSE06": 4.85, "DD-RSH-CAM": 5.35}, {"member": "HfO2 (P4_2/nmc)", "note": "It is (+1/−1) in each method. It has no larger supercell.", "r²SCAN": 4.11, "HSE06": 3.94, "DD-RSH-CAM": 4.29}, {"member": "MgO (Fm-3m)", "note": "It was also given starting structures that our other runs suggested, which other members may have lacked.", "r²SCAN": 5.29, "HSE06": 5.48, "DD-RSH-CAM": 6.03}, {"member": "HfSiO4 (I4_1/amd)", "note": "It is (+4/0) in each method.", "r²SCAN": 5.88, "HSE06": 5.72, "DD-RSH-CAM": 6.29}, {"member": "MgAl2O4 (Fd-3m)", "r²SCAN": 5.54, "HSE06": 5.62, "DD-RSH-CAM": 6.06}, {"member": "SiO2 (P3_221)", "r²SCAN": 6.4, "HSE06": 6.49, "DD-RSH-CAM": 7.44}, {"member": "Al2O3 (R-3c)", "note": "It isn't settled in HSE06 and DD-RSH-CAM.", "r²SCAN": 6.71}, {"member": "BeO (P6_3mc)", "r²SCAN": 8.13, "HSE06": 8.29, "DD-RSH-CAM": 8.84}], "agreement": {"margin": 0.05, "all methods": {"on_each_member's_sign": {"agree": 33, "disagree": 0}, "on_each_pair's_order": {"agree": 496, "disagree": 13, "too_close_to_tell": 19}}, "r²SCAN against HSE06": {"on_each_member's_sign": {"agree": 33, "disagree": 0}, "on_each_pair's_order": {"agree": 505, "disagree": 11, "too_close_to_tell": 12}, "mean_difference": 0.0615, "mean_absolute_difference_as_percent_of_the_mean_size": 4.4, "mean_absolute_difference_in_changes_between_members_as_percent_of_their_mean_size": 10.9}, "DD-RSH-CAM against HSE06": {"on_each_member's_sign": {"agree": 32, "disagree": 0}, "on_each_pair's_order": {"agree": 476, "disagree": 3, "too_close_to_tell": 17}, "mean_difference": 0.413, "mean_absolute_difference_as_percent_of_the_mean_size": 11.4, "mean_absolute_difference_in_changes_between_members_as_percent_of_their_mean_size": 10.3}}}, {"quantity": "the acceptor level, at which it turns negative, in eV above the valence-band top", "methods_and_checks": ["Each member is one guest atom in a supercell at one k-point, corrected for the cell's size, and usually by a larger cell in r²SCAN, which in narrow gaps has four. With VASP its structures were searched for in PBEsol and relaxed in r²SCAN, with rVV10 where that is named. The hybrids HSE06 and DD-RSH-CAM, in our DFT code, start mainly from those and from each other's, and r²SCAN's levels are set against HSE06's band edges, so the three aren't independent. Spin–orbit coupling is left out. Where an element has several sites, members may be on different ones. A value that isn't settled is left out, and the members' own records have further doubts. On 104 measured levels r²SCAN was 14% of the gap off on average, which passed our mark. It missed on 3d metals on a site and in Ge. On 105 measured levels HSE06 was 13% of the gap off on average, which passed our mark. It missed on 3d metals on a site, on interstitials and in Ge. On 98 measured levels DD-RSH-CAM was 16% of the gap off on average, which passed our mark. It missed on 3d metals on a site, on interstitials, in Ge, on single acceptors, on interstitial hydrogen and on 3d metals. The tests of the method as it's run here weren't blind: the calculation, and our rules for which values count, were refined after results on those cases had been seen, though nothing was fitted to them. In earlier blind tests against measurement, all three passed our mark on hydrogen and missed it on single donors, and r²SCAN passed it on 3d metals and missed it on single acceptors. A level in the gap is never negative, so the tally of signs says nothing here."], "members": [{"member": "SnO (P4/nmm)", "note": "A hydrogen-like model gives it in each method.", "r²SCAN+rVV10": 0.11, "HSE06": 0.11, "DD-RSH-CAM": 0.11}, {"member": "Cu2O (Pn-3m)", "note": "It isn't settled in r²SCAN and DD-RSH-CAM.", "HSE06": 0.6}, {"member": "ZnO (P6_3mc)", "note": "It was also given starting structures that our other runs suggested, which other members may have lacked.", "r²SCAN": 1.57, "HSE06": 1.37, "DD-RSH-CAM": 2.52}, {"member": "In2O3 (Ia-3)", "note": "It was also given starting structures that our other runs suggested, which other members may have lacked.", "r²SCAN": 2.04, "HSE06": 1.92, "DD-RSH-CAM": 2.9}, {"member": "SnO2 (P4_2/mnm)", "note": "It was also given starting structures that our other runs suggested, which other members may have lacked.", "r²SCAN": 2.59, "HSE06": 2.48, "DD-RSH-CAM": 3.68}, {"member": "ZnInGaO4 (R3m)", "note": "It has no larger supercell.", "r²SCAN": 2.38, "HSE06": 2.32, "DD-RSH-CAM": 3.6}, {"member": "PbTiO3 (P4mm)", "note": "It is (+2/−1) in each method.", "r²SCAN": 0.7, "HSE06": 0.82, "DD-RSH-CAM": 1.15}, {"member": "WO3 (P2_1/c)", "note": "It is (+4/−1) in r²SCAN. It is (+5/−1) in HSE06 and DD-RSH-CAM. It rests on a trapped carrier's orbital in r²SCAN.", "r²SCAN": 1.87, "HSE06": 1.93, "DD-RSH-CAM": 2.51}, {"member": "BaTiO3 (P4mm)", "note": "It is (+2/−1) in HSE06 and DD-RSH-CAM. The host is probably unstable at 0 K.", "r²SCAN": 1.48, "HSE06": 1.57, "DD-RSH-CAM": 2.17}, {"member": "SrTiO3 (Pm-3m)", "note": "It is (+2/−1) in each method. The host is probably unstable at 0 K.", "r²SCAN": 1.53, "HSE06": 1.65, "DD-RSH-CAM": 2.19}, {"member": "GeO2 (P4_2/mnm)", "note": "It was also given starting structures that our other runs suggested, which other members may have lacked.", "r²SCAN": 2.39, "HSE06": 2.21, "DD-RSH-CAM": 3.41}, {"member": "TiO2 (I4_1/amd)", "note": "It is (+4/−1) in r²SCAN. It is (+5/−1) in HSE06 and DD-RSH-CAM. It was also given starting structures that our other runs suggested, which other members may have lacked.", "r²SCAN": 1.85, "HSE06": 2.14, "DD-RSH-CAM": 2.69}, {"member": "MgZnO2 (Pmc2_1)", "r²SCAN": 2.42, "HSE06": 2.35, "DD-RSH-CAM": 3.88}, {"member": "BaTiO3 (R3m)", "note": "It is (+2/−1) in HSE06 and DD-RSH-CAM.", "r²SCAN": 1.67, "HSE06": 1.78, "DD-RSH-CAM": 2.42}, {"member": "SrBi2Ta2O9 (Cmc2_1)", "note": "It is (+3/−1) in r²SCAN. It is (+5/−1) in HSE06. It isn't settled in DD-RSH-CAM.", "r²SCAN": 1.89, "HSE06": 2.0}, {"member": "Pb2ZrTiO6 (R3m)", "note": "It is (+4/−1) in each method.", "r²SCAN": 1.22, "HSE06": 1.33, "DD-RSH-CAM": 1.67}, {"member": "Ga2O3 (C2/m)", "r²SCAN": 3.03, "HSE06": 2.97, "DD-RSH-CAM": 4.26}, {"member": "Ga2O3 (R-3c)", "r²SCAN": 2.32, "HSE06": 2.2, "DD-RSH-CAM": 3.26}, {"member": "La2O3 (Ia-3)", "r²SCAN": 2.2, "HSE06": 2.21, "DD-RSH-CAM": 3.31}, {"member": "LiNbO3 (R3c)", "note": "It is (+5/−1) in each method.", "r²SCAN": 2.3, "HSE06": 2.48, "DD-RSH-CAM": 3.25}, {"member": "ZrO2 (P2_1/c)", "note": "It was also given starting structures that our other runs suggested, which other members may have lacked.", "r²SCAN": 2.04, "HSE06": 2.05, "DD-RSH-CAM": 2.8}, {"member": "HfZrO4 (Cmmm)", "r²SCAN": 1.8, "HSE06": 1.86, "DD-RSH-CAM": 2.76}, {"member": "La2O3 (P-3m1)", "r²SCAN": 2.29, "HSE06": 2.29, "DD-RSH-CAM": 3.14}, {"member": "HfZrO4 (P-1)", "r²SCAN": 2.05, "HSE06": 2.07, "DD-RSH-CAM": 2.86}, {"member": "LiTaO3 (R3c)", "note": "It is (+2/−1) in r²SCAN. It is (+4/−1) in HSE06 and DD-RSH-CAM.", "r²SCAN": 2.12, "HSE06": 2.26, "DD-RSH-CAM": 3.09}, {"member": "LaAlO3 (R-3c)", "note": "It was also given starting structures that our other runs suggested, which other members may have lacked.", "r²SCAN": 2.05, "HSE06": 1.95, "DD-RSH-CAM": 2.77}, {"member": "ZrO2 (Pca2_1)", "r²SCAN": 2.21, "HSE06": 2.17, "DD-RSH-CAM": 2.86}, {"member": "Sc2O3 (Ia-3)", "r²SCAN": 2.15, "HSE06": 2.21, "DD-RSH-CAM": 3.23}, {"member": "Dy2O3 (Ia-3)", "r²SCAN": 2.45, "HSE06": 2.37, "DD-RSH-CAM": 3.49}, {"member": "HfZrO4 (P2_1)", "r²SCAN": 2.19, "HSE06": 2.2, "DD-RSH-CAM": 2.92}, {"member": "HfO2 (P2_1/c)", "note": "It was also given starting structures that our other runs suggested, which other members may have lacked.", "r²SCAN": 2.12, "HSE06": 2.16, "DD-RSH-CAM": 2.98}, {"member": "ZrO2 (P4_2/nmc)", "note": "It is (+1/−1) in each method.", "r²SCAN": 2.32, "HSE06": 2.45, "DD-RSH-CAM": 3.07}, {"member": "Y2O3 (Ia-3)", "note": "It was also given starting structures that our other runs suggested, which other members may have lacked.", "r²SCAN": 2.46, "HSE06": 2.43, "DD-RSH-CAM": 3.66}, {"member": "HfO2 (Pca2_1)", "r²SCAN": 2.32, "HSE06": 2.34, "DD-RSH-CAM": 3.09}, {"member": "Y3Al5O12 (Ia-3d)", "r²SCAN": 2.85, "HSE06": 2.74, "DD-RSH-CAM": 4.08}, {"member": "ZrSiO4 (I4_1/amd)", "r²SCAN": 2.52, "HSE06": 2.48, "DD-RSH-CAM": 3.63}, {"member": "HfO2 (P4_2/nmc)", "note": "It is (+1/−1) in each method. It has no larger supercell.", "r²SCAN": 2.25, "HSE06": 2.4, "DD-RSH-CAM": 3.06}, {"member": "YOF (R-3m)", "r²SCAN": 2.5, "HSE06": 2.5, "DD-RSH-CAM": 3.9}, {"member": "MgO (Fm-3m)", "note": "It was also given starting structures that our other runs suggested, which other members may have lacked.", "r²SCAN": 2.62, "HSE06": 2.44, "DD-RSH-CAM": 3.94}, {"member": "HfSiO4 (I4_1/amd)", "r²SCAN": 2.62, "HSE06": 2.59, "DD-RSH-CAM": 3.8}, {"member": "MgAl2O4 (Fd-3m)", "r²SCAN": 2.9, "HSE06": 2.72, "DD-RSH-CAM": 4.27}, {"member": "SiO2 (P3_221)", "r²SCAN": 3.8, "HSE06": 3.73, "DD-RSH-CAM": 6.04}, {"member": "Al2O3 (R-3c)", "r²SCAN": 3.15, "HSE06": 2.94, "DD-RSH-CAM": 4.37}, {"member": "BeO (P6_3mc)", "r²SCAN": 2.84, "HSE06": 2.68, "DD-RSH-CAM": 4.23}], "agreement": {"margin": 0.05, "all methods": {"on_each_member's_sign": {"agree": 43, "disagree": 0}, "on_each_pair's_order": {"agree": 749, "disagree": 55, "too_close_to_tell": 98}}, "DD-RSH-CAM against HSE06": {"on_each_member's_sign": {"agree": 42, "disagree": 0}, "on_each_pair's_order": {"agree": 728, "disagree": 45, "too_close_to_tell": 88}, "mean_difference": 0.98, "mean_absolute_difference_as_percent_of_the_mean_size": 44.8, "mean_absolute_difference_in_changes_between_members_as_percent_of_their_mean_size": 78.2}, "r²SCAN against HSE06": {"on_each_member's_sign": {"agree": 42, "disagree": 0}, "on_each_pair's_order": {"agree": 736, "disagree": 24, "too_close_to_tell": 101}, "mean_difference": 0.00738, "mean_absolute_difference_as_percent_of_the_mean_size": 4.3, "mean_absolute_difference_in_changes_between_members_as_percent_of_their_mean_size": 26.0}}}, {"quantity": "formation energy from the elements at 0 K, with the Fermi level in mid-gap, in eV", "methods_and_checks": ["The guest comes from its element at 0 K, and any atom that it replaces returns to its own, so no compound limits their chemical potentials. The Fermi level is in the middle of HSE06's gap, and each method has its own lowest charge there. The elements have r²SCAN's structures and magnetic orders in each method, but for weak moments and moves worth under 0.05 eV, and any change that r²SCAN found in a larger supercell is added in each. Unless it's noted otherwise, the r²SCAN and rev-vdW-DF2 values are VASP's, shifted by our DFT code's difference from it on single points in r²SCAN. The HSE06 value comes from the same code and supercells as its levels, with no dispersion forces. The rev-vdW-DF2 value comes from single points in VASP on r²SCAN's structures and spins, at each charge within 0.5 eV of the lowest in r²SCAN. HSE06's and rev-vdW-DF2's formation energies haven't been checked against measurements."], "members": [{"member": "SnO (P4/nmm)", "r²SCAN+rVV10": 3.28, "HSE06": 3.23, "rev-vdW-DF2": 3.28}, {"member": "Cu2O (Pn-3m)", "r²SCAN": 2.75, "HSE06": 2.84, "rev-vdW-DF2": 2.61}, {"member": "ZnO (P6_3mc)", "note": "It was also given starting structures that our other runs suggested, which other members may have lacked.", "r²SCAN": 4.76, "HSE06": 5.08, "rev-vdW-DF2": 4.65}, {"member": "SnO2 (P4_2/mnm)", "note": "It was also given starting structures that our other runs suggested, which other members may have lacked.", "r²SCAN": 4.6, "rev-vdW-DF2": 4.7}, {"member": "ZnInGaO4 (R3m)", "note": "It has no larger supercell.", "r²SCAN": 4.21, "HSE06": 4.32, "rev-vdW-DF2": 4.25}, {"member": "PbTiO3 (P4mm)", "r²SCAN": 4.1, "HSE06": 4.1, "rev-vdW-DF2": 3.97}, {"member": "WO3 (P2_1/c)", "note": "The charge in mid-gap is +4 in r²SCAN, +5 in HSE06. The shift of VASP's values is 0.27 eV downwards.", "r²SCAN": 2.87, "HSE06": 2.74}, {"member": "TiO2 (P4_2/mnm)", "r²SCAN": 4.56, "rev-vdW-DF2": 4.39}, {"member": "BaTiO3 (P4mm)", "note": "The host is probably unstable at 0 K.", "r²SCAN": 5.0, "HSE06": 4.93, "rev-vdW-DF2": 4.82}, {"member": "SrTiO3 (Pm-3m)", "note": "The host is probably unstable at 0 K.", "r²SCAN": 5.04, "HSE06": 5.0, "rev-vdW-DF2": 4.87}, {"member": "GeO2 (P4_2/mnm)", "note": "It was also given starting structures that our other runs suggested, which other members may have lacked.", "r²SCAN": 4.36, "rev-vdW-DF2": 4.49}, {"member": "TiO2 (I4_1/amd)", "note": "The shift of VASP's values is 0.46 eV downwards. It was also given starting structures that our other runs suggested, which other members may have lacked.", "r²SCAN": 4.27, "HSE06": 3.27, "rev-vdW-DF2": 4.1}, {"member": "MgZnO2 (Pmc2_1)", "r²SCAN": 5.31, "HSE06": 5.46, "rev-vdW-DF2": 5.34}, {"member": "BaTiO3 (R3m)", "r²SCAN": 4.98, "HSE06": 4.94, "rev-vdW-DF2": 4.8}, {"member": "SrBi2Ta2O9 (Cmc2_1)", "note": "The charge in mid-gap is +3 in r²SCAN, −1 in rev-vdW-DF2.", "r²SCAN": 4.46, "rev-vdW-DF2": 4.41}, {"member": "Pb2ZrTiO6 (R3m)", "r²SCAN": 4.25, "HSE06": 4.2, "rev-vdW-DF2": 4.09}, {"member": "Ga2O3 (C2/m)", "r²SCAN": 4.35, "HSE06": 4.45, "rev-vdW-DF2": 4.42}, {"member": "PbZrO3 (Pbam)", "note": "The host is probably unstable at 0 K.", "r²SCAN": 4.37, "HSE06": 4.37, "rev-vdW-DF2": 4.19}, {"member": "TeO2 (P4_12_12)", "r²SCAN": 3.76, "rev-vdW-DF2": 3.66}, {"member": "Ga2O3 (R-3c)", "r²SCAN": 4.97, "rev-vdW-DF2": 4.84}, {"member": "La2O3 (Ia-3)", "r²SCAN": 5.29, "rev-vdW-DF2": 5.09}, {"member": "LiNbO3 (R3c)", "r²SCAN": 4.89, "HSE06": 4.87, "rev-vdW-DF2": 4.76}, {"member": "ZrO2 (P2_1/c)", "note": "It was also given starting structures that our other runs suggested, which other members may have lacked.", "r²SCAN": 4.95, "rev-vdW-DF2": 4.76}, {"member": "HfZrO4 (Cmmm)", "r²SCAN": 4.62, "HSE06": 4.68, "rev-vdW-DF2": 4.5}, {"member": "La2O3 (P-3m1)", "r²SCAN": 4.92, "rev-vdW-DF2": 4.68}, {"member": "HfZrO4 (P-1)", "r²SCAN": 4.88, "HSE06": 4.93, "rev-vdW-DF2": 4.73}, {"member": "LiTaO3 (R3c)", "r²SCAN": 4.79, "HSE06": 4.84, "rev-vdW-DF2": 4.69}, {"member": "LaAlO3 (R-3c)", "note": "It was also given starting structures that our other runs suggested, which other members may have lacked.", "r²SCAN": 4.98, "HSE06": 4.87, "rev-vdW-DF2": 4.77}, {"member": "ZrO2 (Pca2_1)", "r²SCAN": 4.74, "HSE06": 4.75, "rev-vdW-DF2": 4.55}, {"member": "Sc2O3 (Ia-3)", "r²SCAN": 4.96, "HSE06": 5.1, "rev-vdW-DF2": 4.73}, {"member": "Dy2O3 (Ia-3)", "r²SCAN": 5.32, "rev-vdW-DF2": 5.17}, {"member": "HfZrO4 (P2_1)", "r²SCAN": 4.67, "HSE06": 4.71, "rev-vdW-DF2": 4.52}, {"member": "HfO2 (P2_1/c)", "note": "It was also given starting structures that our other runs suggested, which other members may have lacked.", "r²SCAN": 4.81, "rev-vdW-DF2": 4.7}, {"member": "ZrO2 (P4_2/nmc)", "r²SCAN": 4.54, "rev-vdW-DF2": 4.36}, {"member": "Y2O3 (Ia-3)", "note": "It was also given starting structures that our other runs suggested, which other members may have lacked.", "r²SCAN": 5.33, "HSE06": 5.38, "rev-vdW-DF2": 5.13}, {"member": "HfO2 (Pca2_1)", "r²SCAN": 4.57, "HSE06": 4.65, "rev-vdW-DF2": 4.46}, {"member": "Y3Al5O12 (Ia-3d)", "r²SCAN": 5.4, "HSE06": 5.34, "rev-vdW-DF2": 5.25}, {"member": "ZrSiO4 (I4_1/amd)", "r²SCAN": 4.61, "HSE06": 4.61, "rev-vdW-DF2": 4.48}, {"member": "HfO2 (P4_2/nmc)", "note": "It has no larger supercell.", "r²SCAN": 4.19, "HSE06": 4.29, "rev-vdW-DF2": 4.08}, {"member": "YOF (R-3m)", "r²SCAN": 5.12, "rev-vdW-DF2": 4.93}, {"member": "MgO (Fm-3m)", "note": "It was also given starting structures that our other runs suggested, which other members may have lacked.", "r²SCAN": 5.42, "HSE06": 5.3, "rev-vdW-DF2": 5.33}, {"member": "HfSiO4 (I4_1/amd)", "r²SCAN": 4.33, "HSE06": 4.36, "rev-vdW-DF2": 4.25}, {"member": "MgAl2O4 (Fd-3m)", "r²SCAN": 5.46, "HSE06": 5.37, "rev-vdW-DF2": 5.35}, {"member": "SiO2 (P3_221)", "r²SCAN": 5.17, "HSE06": 5.21, "rev-vdW-DF2": 4.98}, {"member": "Al2O3 (R-3c)", "r²SCAN": 4.69, "HSE06": 4.55, "rev-vdW-DF2": 4.58}, {"member": "BeO (P6_3mc)", "r²SCAN": 4.41, "HSE06": 4.27, "rev-vdW-DF2": 4.33}], "agreement": {"margin": 0.1, "all methods": {"on_each_member's_sign": {"agree": 46, "disagree": 0}, "on_each_pair's_order": {"agree": 810, "disagree": 9, "too_close_to_tell": 189}}, "r²SCAN against rev-vdW-DF2": {"on_each_member's_sign": {"agree": 44, "disagree": 0}, "on_each_pair's_order": {"agree": 768, "disagree": 2, "too_close_to_tell": 176}, "mean_difference": 0.123, "mean_absolute_difference_as_percent_of_the_mean_size": 3.0, "mean_absolute_difference_in_changes_between_members_as_percent_of_their_mean_size": 16.9}, "HSE06 against rev-vdW-DF2": {"on_each_member's_sign": {"agree": 32, "disagree": 0}, "on_each_pair's_order": {"agree": 406, "disagree": 5, "too_close_to_tell": 85}, "mean_difference": 0.107, "mean_absolute_difference_as_percent_of_the_mean_size": 3.7, "mean_absolute_difference_in_changes_between_members_as_percent_of_their_mean_size": 28.8}}}]}